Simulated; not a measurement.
{"formula": "CuRuF5", "space_group": "Imm2", "property": "Bader charges", "method": {"name": "r²SCAN, with Bader's analysis of the density", "program": "our DFT code", "known_error": "In our tests on over 100 crystals, our DFT code's and VASP's mean charges of an element differed by 0.01 e in the median, and by about 0.3 e at most, in perchlorates, where our DFT code's match a calculation with all the electrons."}, "notes": ["A Bader charge is not an oxidation state: in a salt it's usually smaller, and in an alloy it also counts how the atoms share the space.", "Our own script averages the atoms' charges, and gives any maximum of the density on a bond between two like atoms of a non-metal or metalloid to those atoms.", "Electrons between the atoms, as in an electride, count as an atom's unless the density has a maximum there.", "The remaining notes are on the crystal's structure and ground state.", "Without a U, r²SCAN can turn an insulating oxide or halide with moments into a metal.", "r²SCAN can give a metal moments that are too large, or that the real one lacks, and can choose the wrong order."], "caution": "The crystal's structure or ground state is in some doubt; see the notes after the results.", "values": {"mean_charges_e": {"Cu": 1.22, "Ru": 2.04, "F": -0.65}, "mean_basin_volumes_Å3": {"Cu": 11.6, "Ru": 11.4, "F": 14.6}}, "structure": {"cell": {"a": 6.435, "b": 7.603, "c": 3.934}, "sites": [["Cu", "2a", 0, 0, 0], ["Ru", "2b", 0, 0.5, 0.0635], ["F", "2b", 0, 0.5, 0.5636], ["F", "4c", 0.199, 0, 0.5611], ["F", "4d", 0, 0.2446, 0.0835]], "relaxed_in": "r²SCAN", "starting_structure": "a calculated one from the Alexandria database"}, "ground_state": {"method": "r²SCAN", "program": "our DFT code", "energy_above_hull_meV_per_atom": 90, "magnetic_order": "ferromagnetic"}, "notes_on_the_results": {"notes": ["The remaining notes are on the crystal's structure and ground state.", "The ground state leaves out spin–orbit coupling, which is strong on Ru, and can change or remove the moments, and with them the order and any gap."]}, "run_times": {"this_property": ["Our DFT code, r²SCAN single point with Bader charges (7 atoms, 1,152 k-points, spin-polarised): 41 s on 16 vCPUs (AMD EPYC)."]}}